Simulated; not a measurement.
{"material": "amorphous Ta₅₅Bi₃₅Ti₁₀ oxide", "family": "optical oxide films and glasses", "design": {"base": "Ta", "second": "Ti", "second_percent": 10, "third": "Bi", "third_percent": 35, "fourth": null, "fourth_percent": 0}, "nominal_atomic_percent": {"Bi": 11.29, "O": 67.74, "Ta": 17.74, "Ti": 3.23}, "method": "One cell of this glass, which learned potentials quenched from the melt and DFT then relaxed. One cell's values scatter about the glass's. Springs kept the hot anions from pairing. So fast a quench leaves more disorder than a real glass has, and the composition may really crystallise or unmix. VASP then calculated the cells in r²SCAN+rVV10 at one k-point, without spin. A cell counts as relaxed if no force is over 0.15 eV/Å. A learned potential proposes how the ions follow a strain or a field, and directions in which it slides are pinned. That can leave one cell's modulus a fifth too high. The moduli are Voigt's averages, an upper bound. Neighbours are counted within 1.32 times the cation's usual distance to its three nearest anions, and their means are over the cations. The mean bond length averages each kind of bond's median. The formation energy is from the elements' crystals and molecules, whose runs had their own cutoff and k-meshes, with no correction. The electrons' responses are plain r²SCAN's. ε∞ and the Born charges are from our DFT code, by perturbation theory on a 3×3×3 mesh, and the ions' part of κ from its r²SCAN+rVV10 forces at one k-point. For the charges and the ions' part, our DFT code first relaxed each cell's atoms and volume again, in r²SCAN+rVV10. ε∞, the other values and any relaxed structure shown are of the cells as VASP had relaxed them. The spectrum is VASP's, of independent electrons on a 2×2×2 mesh, with the empty bands raised by HSE06's shift. Tauc's line is fitted where α is 30,000 to 200,000 per cm, and no gap is given where it ends well below the cells' lowest transitions. The index is at 633 nm, from our DFT code's ε∞, with that spectrum's dispersion.", "check_against_measurements": {"summary": "Against measurements on dense films and bulk glasses of oxides and oxynitrides, this method's mean error, and its root-mean-square error in a change, were: density 1% low and 5% (45 cases); Young's modulus 18% low and 21% (29 cases); index 1% high and 3% (34 cases); dielectric constant κ 3% low and 37% (76 cases); Tauc gap 13% low and 23% (31 cases, and 1 with no value). Over amorphous materials of all sorts, they were 1% high and 2% for 50 bond lengths, and 1% high and 13% for 53 coordination numbers. No formation energy or thermal conductivity was compared. Those cases had ε∞, the Born charges and the forces from VASP, so the index and κ with our DFT code's haven't been compared with measurements.", "properties": {"density": {"bar": "met", "least_change_taken_as_resolved": "12%"}, "Young's modulus": {"bar": "missed, with an error in a change of 21% (23% among films), against a bar of 11% and 64% for predicting no change", "least_change_taken_as_resolved": "26%"}, "refractive index": {"bar": "missed, with an error in a change of 4.1% among films, against a bar of 3.5% and 19% for predicting no change", "least_change_taken_as_resolved": "7%"}, "dielectric constant κ": {"bar": "missed, with an error in a change of 37% (45% among films), against a bar of 15% and 90% for predicting no change", "least_change_taken_as_resolved": "57%"}, "Tauc gap": {"bar": "missed, with an error in a change of 23%, against a bar of 9% and 39% for predicting no change", "least_change_taken_as_resolved": "26%"}, "mean bond length": {"bar": "missed, with an error in a change of 2.7% among films, against a bar of 2% and 22% for predicting no change", "least_change_taken_as_resolved": "4%"}, "mean coordination number": {"bar": "missed, with an error in a change of 13% (15% among films), against a bar of 10% and 69% for predicting no change", "least_change_taken_as_resolved": "17%"}}}, "atoms_in_the_cell": {"Bi": 12, "O": 69, "Ta": 18, "Ti": 3}, "density_g_per_cm3": 8.317, "youngs_modulus_gpa": 77.502, "mean_coordination": 5.909, "mean_bond_length_angstrom": 2.126, "formation_energy_ev_per_atom": -2.594, "static_dielectric_constant": 31.25, "refractive_index": 2.32, "tauc_gap_ev": 3.87, "bulk_modulus_gpa": 70.386, "shear_modulus_gpa": 29.435, "electronic_dielectric_constant": 5.105, "hse06_gap_between_levels_at_gamma_ev": 3.893, "failures": [], "structure_from_the_learned_potential": {"cubic_cell_side_angstrom": 11.249, "positions_angstrom": {"Bi": [[11.071, 9.612, 6.815], [8.69, 6.624, 2.38], [1.66, 1.378, 0.971], [6.013, 5.648, 4.404], [0.619, 5.263, 6.677], [2.926, 0.028, 4.653], [9.546, 0.469, 3.344], [2.824, 7.147, 4.732], [6.261, 5.358, 10.177], [8.767, 4.048, 5.987], [2.669, 4.393, 9.895], [2.615, 7.594, 1.027]], "O": [[6.781, 9.941, 6.522], [10.441, 2.363, 3.787], [10.493, 10.673, 10.479], [4.597, 8.787, 1.231], [3.395, 0.788, 2.76], [9.156, 8.663, 6.914], [1.873, 3.571, 7.751], [8.556, 9.244, 0.884], [8.024, 5.078, 3.825], [5.522, 8.502, 8.032], [6.903, 9.874, 4.064], [7.651, 7.224, 9.011], [8.721, 11.107, 5.294], [6.34, 7.397, 3.014], [11.117, 2.751, 1.105], [0.558, 3.791, 9.911], [3.328, 7.755, 10.13], [11.003, 10.32, 1.92], [0.444, 8.203, 5.268], [5.261, 3.542, 6.064], [1.547, 1.441, 10.035], [1.755, 3.809, 2.828], [4.213, 2.529, 8.024], [9.763, 5.456, 9.889], [7.004, 1.425, 3.699], [7.998, 10.298, 8.977], [4.668, 6.823, 5.871], [10.098, 2.273, 9.834], [4.895, 4.962, 0.659], [9.599, 5.835, 7.072], [5.816, 0.422, 10.216], [6.016, 0.73, 7.324], [10.742, 7.798, 1.933], [2.711, 7.829, 7.428], [3.052, 2.898, 0.678], [7.508, 2.14, 6.192], [6.048, 9.261, 10.344], [2.72, 4.927, 5.706], [5.648, 10.893, 1.885], [3.578, 6.073, 2.962], [4.157, 10.672, 8.342], [7.708, 1.753, 8.919], [10.417, 0.737, 8.011], [4.636, 5.684, 8.692], [0.872, 8.337, 10.941], [2.724, 2.034, 5.266], [1.491, 5.985, 9.008], [7.258, 7.104, 5.54], [8.389, 0.837, 0.006], [1.484, 9.829, 8.785], [11.155, 7.825, 8.192], [5.018, 0.522, 4.721], [4.172, 8.995, 4.136], [1.698, 1.005, 7.637], [10.154, 4.934, 1.583], [3.265, 10.928, 10.945], [5.901, 3.247, 9.696], [9.589, 8.107, 10.242], [2.255, 5.438, 0.611], [7.298, 4.281, 7.602], [4.632, 3.304, 3.082], [7.369, 6.889, 0.447], [1.819, 8.652, 3.038], [10.715, 3.372, 7.123], [11.03, 4.987, 4.494], [9.29, 8.485, 3.998], [11.192, 10.68, 4.385], [8.253, 3.515, 11.185], [5.939, 2.094, 1.158]], "Ta": [[3.527, 4.434, 1.84], [5.289, 1.528, 2.853], [10.13, 3.885, 11.031], [6.195, 2.722, 7.738], [6.948, 1.976, 10.813], [11.174, 3.899, 2.973], [5.541, 9.088, 2.943], [0.368, 2.289, 8.46], [9.453, 6.864, 8.649], [10.452, 9.175, 0.442], [0.034, 8.933, 3.5], [6.888, 0.458, 5.505], [3.392, 3.286, 6.421], [2.558, 0.04, 9.036], [6.09, 10.255, 8.434], [9.197, 0.466, 9.495], [1.742, 7.836, 9.164], [8.001, 8.746, 5.414]], "Ti": [[4.958, 10.382, 0.181], [7.707, 8.327, 10.716], [4.42, 7.165, 7.644]]}}, "structure_relaxed_by_dft": {"cubic_cell_side_angstrom": 11.187, "positions_angstrom": {"Bi": [[10.982, 9.672, 6.782], [8.597, 6.582, 2.358], [1.646, 1.303, 0.936], [5.919, 5.524, 4.32], [0.611, 5.285, 6.658], [2.884, 11.15, 4.638], [9.496, 0.493, 3.347], [2.812, 7.142, 4.729], [6.293, 5.304, 10.079], [8.71, 4.045, 5.96], [2.699, 4.363, 9.813], [2.574, 7.545, 1.025]], "O": [[6.743, 9.838, 6.51], [10.36, 2.405, 3.801], [10.494, 10.645, 10.466], [4.506, 8.772, 1.275], [3.384, 0.749, 2.733], [9.082, 8.585, 6.936], [1.832, 3.537, 7.662], [8.501, 9.151, 0.938], [7.901, 4.961, 3.611], [5.529, 8.391, 8.031], [6.903, 9.808, 4.067], [7.564, 7.191, 8.985], [8.725, 11.002, 5.333], [6.308, 7.354, 2.98], [11.056, 2.75, 1.09], [0.526, 3.815, 9.807], [3.314, 7.694, 10.09], [10.914, 10.304, 1.944], [0.475, 8.182, 5.273], [5.245, 3.529, 6.05], [1.541, 1.489, 9.92], [1.753, 3.834, 2.815], [4.138, 2.415, 7.945], [9.688, 5.474, 9.814], [7.002, 1.402, 3.698], [7.959, 10.2, 9.002], [4.693, 6.793, 5.815], [10.031, 2.262, 9.781], [4.87, 4.912, 0.62], [9.56, 5.829, 7.025], [5.774, 0.401, 10.175], [5.992, 0.689, 7.3], [10.787, 7.778, 1.931], [2.74, 7.829, 7.335], [3.056, 2.833, 0.689], [7.502, 2.115, 6.193], [5.978, 9.188, 10.332], [2.73, 4.928, 5.674], [5.646, 10.829, 1.891], [3.601, 6.045, 2.934], [4.142, 10.553, 8.296], [7.658, 1.712, 8.9], [10.322, 0.706, 7.969], [4.586, 5.592, 8.626], [0.86, 8.303, 10.833], [2.687, 2.028, 5.164], [1.538, 5.959, 8.855], [7.28, 6.955, 5.492], [8.338, 0.831, 0.071], [1.481, 9.815, 8.689], [11.115, 7.804, 8.138], [4.996, 0.502, 4.721], [4.182, 8.987, 4.199], [1.643, 0.987, 7.505], [10.087, 4.943, 1.529], [3.201, 10.916, 10.877], [5.797, 3.178, 9.643], [9.519, 8.123, 10.171], [2.232, 5.391, 0.583], [7.271, 4.244, 7.642], [4.625, 3.306, 3.107], [7.311, 6.81, 0.443], [1.871, 8.69, 3.069], [10.591, 3.366, 7.055], [10.923, 5.046, 4.411], [9.286, 8.448, 4.014], [0.023, 10.679, 4.397], [8.16, 3.54, 11.088], [5.885, 2.083, 1.178]], "Ta": [[3.507, 4.389, 1.817], [5.262, 1.513, 2.883], [10.077, 3.9, 10.945], [6.146, 2.678, 7.712], [6.906, 1.987, 10.786], [11.1, 3.909, 2.93], [5.512, 9.044, 2.945], [0.334, 2.285, 8.385], [9.382, 6.897, 8.573], [10.405, 9.114, 0.461], [0.066, 8.913, 3.51], [6.88, 0.424, 5.498], [3.352, 3.252, 6.344], [2.565, 0.102, 8.92], [6.067, 10.165, 8.404], [9.151, 0.453, 9.506], [1.751, 7.831, 9.073], [7.961, 8.633, 5.4]], "Ti": [[4.905, 10.36, 0.193], [7.64, 8.284, 10.678], [4.418, 7.092, 7.582]]}}, "run_times": ["r²SCAN response to a field in our DFT code, 8 runs (99 to 103 atoms): 44 to 66 s each on one H100.", "r²SCAN+rVV10 relaxation in our DFT code, 4 runs (99 to 103 atoms): 78 to 154 s each on 8 vCPUs (AMD EPYC, Intel Xeon).", "r²SCAN+rVV10 force constants in our DFT code, along moves proposed by the learned potential PET-MAD-S 1.6, 4 runs (99 to 103 atoms): 182 to 246 s each on 8 vCPUs (AMD EPYC)."]}